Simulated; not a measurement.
{"formula": "K3Cu3P2", "space_group": "R-3m", "property": "effective masses", "method": {"name": "r²SCAN without spin–orbit coupling or phonons, as the bare bands' conductivity masses, averaged over each edge's carriers at 300 K", "program": "The DFT code and BoltzTraP2 26.3.1", "known_error": "In our tests against HSE06 with spin–orbit coupling, r²SCAN's mean masses were 8% off for the electrons of 12 semiconductors and 13% off for the holes of nine, which were mostly too light."}, "notes": ["A carrier's mass is the harmonic mean over directions.", "The distance to the next band is the least at one k-point, among the states within 0.1 eV of the edge.", "Spin–orbit coupling splits a degenerate valence top, and can make the holes' density-of-states mass lighter.", "Coordinates of k are in the reciprocal axes of the conventional cell.", "The remaining notes are on the crystal's structure and ground state.", "The gap in r²SCAN is typically 20 to 30% too narrow, by our tests."], "caution": "Some of these results are doubtful; see the notes after them.", "structure": {"cell": {"a": 5.674, "c": 19.913}, "sites": [["K", "3a", 0, 0, 0], ["K", "6c", 0, 0, 0.4084], ["Cu", "9d", 0.5, 0, 0.5], ["P", "6c", 0, 0, 0.243]], "relaxed_in": "r²SCAN", "starting_structure": "a measured one from the Crystallography Open Database"}, "values": {"electron_mass_mₑ": 0.45, "electron_masses_by_direction_mₑ": {"in the ab plane": 0.38, "along c": 0.71}, "electron_density_of_states_mass_mₑ": 1.2, "effective_density_of_conduction_states_at_300_K_per_cm3": 3.2e+19, "conduction_bottom_at": "zone-boundary point k = (0, 0.5, 1)", "distance_to_the_next_conduction_band_eV": 1.2, "hole_mass_mₑ": 1.3, "hole_masses_by_direction_mₑ": {"in the ab plane": 1.0, "along c": 3.9}, "hole_density_of_states_mass_mₑ": 2.5, "effective_density_of_valence_states_at_300_K_per_cm3": 9.9e+19, "valence_top_at": "zone-boundary point k = (0, 0, 1.5)", "distance_to_the_next_valence_band_eV": 0.0}, "ground_state": {"method": "r²SCAN", "program": "dft", "energy_above_hull_meV_per_atom": 0, "magnetic_order": "none"}, "notes_on_the_results": {"notes": ["Two bands meet at the valence top.", "HSE06 puts the valence top at zone-boundary point k = (0, 0.5, 1), so the holes' masses may differ from these."]}, "run_times": {"this_property": ["r²SCAN single point with band energies (8 atoms, 4×4×4 k-mesh, bands at 40 k-points): 9 s on 4 vCPUs (AMD EPYC).", "r²SCAN single point with band energies, 5 runs (8 atoms, 4×4×4 k-mesh): from 6 s (bands at 216 k-points) to 10 s (bands at 320 k-points) on 16 vCPUs (AMD EPYC), summing to 42 s.", "BoltzTraP2, band interpolation and Boltzmann transport (8 atoms, 3 bands, 657 irreducible k-points): 20 s on 4 vCPUs (Intel Xeon).", "Together these used 13 vCPU-minutes."]}}